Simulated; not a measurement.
{"formula": "AgBi2SbTe4", "space_group": "P2/m", "property": "electric field gradients and quadrupole couplings", "method": {"name": "r²SCAN+rVV10", "program": "dft", "known_error": "In our tests on 74 crystals, 83 quadrupole couplings of various elements lay typically 10% from the measured ones, and within 25% four times in five, though small ones can be far off."}, "notes": ["Spin–orbit coupling is left out, which can move the gradients at and beside Bi, Sb and Te. In our tests it moved some heavy elements' by next to nothing, and Bi's in Bi₂Se₃ by over half."], "caution": "Some of these results are doubtful; see the notes after them.", "values": {"sites": null}, "structure": {"cell": {"a": 7.647, "b": 4.333, "c": 7.742, "beta": 108.35}, "sites": [["Ag", "1a", 0, 0, 0], ["Bi", "1f", 0, 0.5, 0.5], ["Bi", "1g", 0.5, 0, 0.5], ["Sb", "1e", 0.5, 0.5, 0], ["Te", "2m", 0.2486, 0, 0.7613], ["Te", "2n", 0.2414, 0.5, 0.2361]], "relaxed_in": "r²SCAN+rVV10", "starting_structure": "a calculated one from the Alexandria database"}, "ground_state": {"method": "r²SCAN+rVV10", "program": "dft", "energy_above_hull_meV_per_atom": 103, "magnetic_order": "none"}, "notes_on_the_results": {"notes": ["The gradients are for atoms at rest. Vzz is the tensor's principal value of largest size, in 10²¹ V/m², and η its asymmetry. C_Q is the size of eQVzz/h, for ²⁰⁹Bi, which has spin 9/2 and Q = −422 mb (arXiv:2503.19488). A site's number counts its element's sites in the structure's order. None is given as a value, since a gradient at Bi didn't settle.", "The gradient at Bi1 didn't settle, since its Vzz of about +3.36 changes by 6.49 on a coarser mesh of k-points.", "The gradient at Bi2 didn't settle, since its Vzz of about −4.35 changes by 1.83 on a coarser mesh of k-points.", "Vzz at other sites: Ag −0.28, Sb +1.81, Te1 −11.7, Te2 +13.0. Vzz at Sb is unsure, since it changes much with the k-points.", "At another element's site that isn't called unsure, a coarser mesh of k-points may change the gradient by up to a quarter, or by 0.04 × 10²¹ V/m² where it is small.", "The remaining notes are on the crystal's structure and ground state.", "Spin–orbit coupling takes the ground state's density of states at the Fermi level from 0.50 to 0.30 per eV per atom. So large a change may come from a sharp peak, and is then unreliable."]}, "run_times": {"this_property": ["r²SCAN+rVV10 single point with electric field gradients, 2 runs (8 atoms, 800 eV cutoff): 48 s (784 k-points) and 64 s (1,620 k-points) on 16 vCPUs (AMD EPYC)."]}}